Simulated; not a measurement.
{"formula": "MgZnSe2", "space_group": "I-42d", "property": "Bader charges", "method": {"name": "r²SCAN+rVV10, with Bader's analysis of the density", "program": "our DFT code", "known_error": "In our tests on over 100 crystals, our DFT code's and VASP's mean charges of an element differed by 0.01 e in the median, and by about 0.3 e at most, in perchlorates, where our DFT code's match a calculation with all the electrons."}, "notes": ["A Bader charge is not an oxidation state: in a salt it's usually smaller, and in an alloy it also counts how the atoms share the space.", "Our own script averages the atoms' charges, and gives any maximum of the density on a bond between two like atoms of a non-metal or metalloid to those atoms.", "The remaining notes are on the crystal's structure and ground state.", "The gap in r²SCAN+rVV10 is typically 20 to 30% too narrow, by our tests."], "values": {"mean_charges_e": {"Mg": 1.65, "Zn": 0.84, "Se": -1.24}, "mean_basin_volumes_Å3": {"Mg": 6.8, "Zn": 14.7, "Se": 37.7}}, "structure": {"cell": {"a": 5.8, "c": 11.514}, "sites": [["Mg", "4a", 0, 0, 0], ["Zn", "4b", 0, 0, 0.5], ["Se", "8d", 0.2657, 0.25, 0.125]], "relaxed_in": "r²SCAN+rVV10", "starting_structure": "a calculated one from the Alexandria database"}, "ground_state": {"method": "r²SCAN+rVV10", "program": "our DFT code", "energy_above_hull_meV_per_atom": 25, "magnetic_order": "none"}, "run_times": {"this_property": ["Our DFT code, r²SCAN+rVV10 single point with Bader charges (8 atoms, 200 k-points): 18 s on 4 vCPUs (AMD EPYC)."]}}